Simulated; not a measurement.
{"formula": "ScMg2Bi", "space_group": "P4/mmm", "property": "Bader charges", "method": {"name": "r²SCAN, with Bader's analysis of the density", "program": "our DFT code", "known_error": "In our tests on over 100 crystals, our DFT code's and VASP's mean charges of an element differed by 0.01 e in the median, and by about 0.3 e at most, in perchlorates, where our DFT code's match a calculation with all the electrons."}, "notes": ["A Bader charge is not an oxidation state: in a salt it's usually smaller, and in an alloy it also counts how the atoms share the space.", "Our own script averages the atoms' charges, and gives any maximum of the density on a bond between two like atoms of a non-metal or metalloid to those atoms.", "Electrons between the atoms, as in an electride, count as an atom's unless the density has a maximum there.", "The values leave out spin–orbit coupling."], "values": {"mean_charges_e": {"Sc": 1.15, "Mg": 0.65, "Bi": -2.46}, "mean_basin_volumes_Å3": {"Sc": 15.7, "Mg": 15.1, "Bi": 47.5}}, "structure": {"cell": {"a": 4.431, "c": 4.751}, "sites": [["Sc", "1a", 0, 0, 0], ["Mg", "2e", 0, 0.5, 0.5], ["Bi", "1c", 0.5, 0.5, 0]], "relaxed_in": "r²SCAN", "starting_structure": "a calculated one from the Alexandria database"}, "ground_state": {"method": "r²SCAN", "program": "our DFT code", "energy_above_hull_meV_per_atom": 147, "magnetic_order": "none"}, "run_times": {"this_property": ["Our DFT code, r²SCAN single point with Bader charges (4 atoms, 2,304 k-points): 25 s on 4 vCPUs (Intel Xeon)."]}}